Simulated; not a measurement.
{"formula": "CaMoO4", "space_group": "I4_1/a", "property": "the optical frequencies, with the atoms that move in each", "method": {"name": "lattice dynamics at Γ, starting from the crystal as relaxed in optB88-vdW", "program": "VASP 6.6.1", "run_in": "optB88-vdW", "as_run": ["VASP calculated the vibrations at Γ from displacements in optB88-vdW, for the relaxed crystal."], "in_general": "The harmonic frequencies at the zone centre of the primitive cell are calculated in the ground state's own method and magnetic order, for a metal or an insulator. They leave out the longitudinal shift, anharmonicity and the rest of the zone, so they can't show that a crystal is stable. Against 15 or more crystals' measurements, r²SCAN's and HSE06's highest frequency was typically 2 or 3% off, more if soft. Our DFT code gives the force constants, or VASP the forces on displaced atoms, from which our own scripts take them. The scripts impose the crystal's symmetry and the acoustic sum rule, and find the modes."}, "notes": ["VASP calculated the vibrations at Γ from displacements in optB88-vdW, for the relaxed crystal."], "structure": {"origin_choice": 2, "cell": {"a": 5.238, "c": 11.417}, "sites": [["Ca", "4a", 0, 0.25, 0.125], ["Mo", "4b", 0, 0.25, 0.625], ["O", "16f", 0.1509, 0.0058, 0.71]], "relaxed_in": "optB88-vdW", "starting_structure": "a measured one from the Crystallography Open Database"}, "values": {"lowest_optical_vibration_at_Γ_in_cm⁻¹": 111, "highest_vibration_at_Γ_without_the_longitudinal_shift_in_cm⁻¹": 862}, "notes_on_the_results": {"notes": ["Optical vibrations at Γ in cm⁻¹, each with the element that has the largest share of its kinetic energy: 111 (73% Mo), 144 (×2, 61% Mo), 146 (×2, 95% O), 187 (62% Ca), 188 (×2, 84% Ca), 201 (×2, 75% Ca), 206 (100% O), 214 (92% Ca), 239 (79% O), 260 (100% O), 267 (×2, 88% O), 305 (×2, 86% O), 311 (100% O), 321 (95% O), 383 (96% O), 394 (×2, 94% O), 418 (100% O), 419 (96% O), 758 (83% O), 777 (×2, 78% O), 779 (×2, 80% O), 826 (79% O), 861 (100% O), 862 (100% O). In a polar crystal these are the transverse frequencies.", "Each element's frequency in cm⁻¹, if one of its atoms moved in every primitive cell, all in step, with the other atoms held, as a root mean square over sites and directions: Ca 195, Mo 382 and O 496. The root mean square of all the frequencies at Γ, with the three acoustic ones as zero, is 441 cm⁻¹."]}, "run_times": {"this_calculation": ["VASP, optB88-vdW forces in one displaced cell for Γ phonons, 10 runs (12 atoms, 75 k-points): 1.7 to 4.3 min each on 16 vCPUs, summing to 23 min."]}}